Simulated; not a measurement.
{"formula": "Ti5RhSb2", "space_group": "I4/mcm", "property": "phonon-limited electrical resistivity", "method": {"name": "An attempt at harmonic phonons and their coupling to each spin's electrons by linear response in PBEsol, without spin–orbit coupling", "program": "dft", "known_error": "It leaves out magnons and disorder of the spins, and in our tests it gave 0.24 to 0.79 times the measured resistivities of seven magnets that are ordered at 300 K, and Fe's current a polarisation of 21%, against 77% measured in a film (arXiv:2412.20531)."}, "notes": ["It's in PBEsol since we don't run r²SCAN's linear response on magnets."], "caution": "The crystal's structure or ground state is in some doubt; see the notes after the results.", "structure": {"cell": {"a": 10.449, "c": 5.241}, "sites": [["Ti", "4b", 0, 0.5, 0.25], ["Ti", "16k", 0.0731, 0.2104, 0], ["Rh", "4a", 0, 0, 0.25], ["Sb", "8h", 0.1632, 0.6632, 0]], "relaxed_in": "r²SCAN", "starting_structure": "a calculated one from the Materials Project"}, "values": {"resistivity_300K_microohm_cm": null}, "ground_state": {"method": "r²SCAN", "program": "dft", "energy_above_hull_meV_per_atom": 49, "magnetic_order": "antiferromagnetic"}, "notes_on_the_results": {"notes": ["No value is given. PBEsol loses its moments, so the response would be of another state than the ground state's. Either state may be the real one.", "The remaining notes are on the crystal's structure and ground state.", "DFT often gives a metal weak moments that the real one lacks, so this one's may not be real."]}, "run_times": {"this_property": ["PBEsol single point (32 atoms, 24 k-points, spin-polarised): 39 s on 4 vCPUs (AMD EPYC).", "PBEsol single point, 2 runs (32 atoms, 160 k-points): 16 s and 49 s (spin-polarised) on 16 vCPUs (AMD EPYC).", "PBEsol relaxation (32 atoms, 72 k-points, 5 steps): 18 s on 16 vCPUs (AMD EPYC).", "Together these used 25 vCPU-minutes."]}}